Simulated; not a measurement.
{"what": "Modifying a surface, as before an etch: added HF, on hydroxylated monoclinic HfO₂(-111), with 2.3 terminal OH and 2.3 bridging OH per nm²", "coverage": "4 HF molecules in the cell, which is 3.1 per nm², or 4/3 for each (1×1) cell of the unreconstructed face", "series": "The coverage changes, through 1, 2, 4, 6 and 8 in the cell.", "method": "Plane-wave PAW DFT in our DFT code, with a smooth cutoff centred on 570 eV, a Γ-centred 2×2 mesh, a dipole correction, and Gaussian smearing of 0.02 eV, extrapolated to zero. Slabs and gases were relaxed in r²SCAN+rVV10. RPBE, rev-vdW-DF2 and HSE06 are single points on the r²SCAN+rVV10 structures and lattice, and of those only rev-vdW-DF2 has dispersion. The cell keeps the untreated lattice, so a modified layer can be strained. Energies have no zero-point, thermal or spin–orbit terms, and none is a barrier. Each slab's energy had a search for lower electronic states, spin-polarised ones included (a lighter one in HSE06). Each gas is the lowest of a few shapes, in each functional's own lowest spin, which needn't be the measured ground state.", "starting_surface": "Hf₃₆H₁₂O₇₈, over 131.0 Å². The slab was cut from the bulk crystal, with 3 trilayers, of which the lowest is held. Water was split on it, at places that were sought with the learned potential PET-MAD and ranked in r²SCAN+rVV10. Its back has the same ending, which is held too. A terminal OH can lean over to bridge two Hf at almost no change of energy, so an adsorbate can move it. On the like face of ZrO₂ every OH is bridging.", "search": "Basin hopping with short anneals, on the learned potentials PET-MAD-XS and PET-MAD-S (1.6), which have no spin, tried 6,518 structures, with the added atoms on the surface, in its bonds and beneath it. The lowest structures on like materials and with other added elements were also tried here, first on a learned potential. The surface's own atoms could move, but none was added or lost. A structure didn't count if a molecule had come off (but for a hydride that hydrogen bonds hold), if two like added atoms had bonded, if one lay among the held atoms, or if it stood over 6 Å above the starting top. DFT calculated 16 of them and relaxed 16, with PET-MAD-S choosing the optimiser's steps. The lowest in this cell needn't be the real surface's form, nor one that it can reach.", "known_errors": "This surface's values haven't been checked against measurements. On elemental metals, r²SCAN+rVV10 overbound 14 measured adatoms by a mean 12% of their bonds (0.41 eV), and RPBE erred by 5%. Against nine measured enthalpies of reactions among main-group gases, the bare electronic energies were off by a mean 2% (0.16 eV) in r²SCAN+rVV10, 8% in RPBE, 5% in rev-vdW-DF2 and 2% in HSE06. Against four of tungsten's fluorides, which also lack spin–orbit coupling, r²SCAN+rVV10 overbound by a mean 7% (0.9 eV). Removal energies haven't been checked against measurements, and aren't etch rates. They can jump by several eV between coverages, with how well the hole heals. Of about 1,600 whose remaining atoms another calculation also reached, a fifth were over 10% lower with the rest in its lowest known form. RPBE's removal energies can be far below the others'. In one test each on Si, TiN and HfO₂, relaxing the slabs in RPBE at its own volume raised them by 1, 5 and 19% (up to 0.65 eV), which closed under a fifth of that difference. A second search, twice as hard and from another seed, ended over 0.05 eV a cell above or below the first in 3 of 78 plain overlayers, and in 33 of 76 rebuilt layers. Those 33 differed by a median 3% of the mean reaction energy (0.04 eV), and four by over 10%. On the same structures and one k-point, VASP differed from our DFT code by a mean 0.7% in both 173 reaction energies (0.01 eV) and 100 removal energies (0.03 eV).", "lowest_structure_in_r²SCAN+rVV10": "The added atoms lie on the surface, and break none of its back bonds. Still whole: 0 of the 4 HF. Formed, and still on the surface: 3 H₂O (3 bonded to an atom of the surface).", "reaction_energies_eV (negative is downhill)": [{"reaction": "HF(g) → HF(surface, split or whole)", "mean_from_the_starting_surface": {"r²SCAN+rVV10": -1.88, "RPBE": -1.19, "rev-vdW-DF2": -1.64, "HSE06": -1.59}, "methods_on_its_sign": "they agree", "mean_from_2_to_4_in_the_cell": {"r²SCAN+rVV10": -1.83, "RPBE": -1.09, "rev-vdW-DF2": -1.58, "HSE06": -1.52}}], "taking_off_an_atom": {"about": "The energy to take one atom of the surface into the gas, alone or with ligands from within 5 Å. PET-MAD-S ranked up to 12 unlike atoms that have enough within that reach, mostly with only their own and the nearest others, and DFT relaxed what the easiest of those left behind. That had no further search, so each value is an upper bound on its reaction's energy in this cell. A lone atom was taken from a modified site. Bonds and moves are net changes, since a like atom can drop into the hole. Only these products were tried.", "from_this_surface": [{"leaves_as": "HfF₄(g)", "its_unpaired_electrons_in_r²SCAN+rVV10": 0, "energy_eV": {"r²SCAN+rVV10": 8.03, "RPBE": 4.31, "rev-vdW-DF2": 6.85, "HSE06": 6.73}, "methods_on_the_sign": "they agree", "bonds_cut": {"Hf–O": 7, "Hf–F": 4}, "its_ligands": "It had none of its 4 ligands, and took 4 from other atoms.", "atoms_tried": 1, "largest_move_of_the_rest_Å": 3.07}, {"leaves_as": "H₂O(g)", "its_unpaired_electrons_in_r²SCAN+rVV10": 0, "energy_eV": {"r²SCAN+rVV10": 1.19, "RPBE": 0.42, "rev-vdW-DF2": 1.01, "HSE06": 0.84}, "methods_on_the_sign": "they agree", "bonds_cut": {"Hf–O": 1}, "its_ligands": "It had 2 of its 2 ligands already.", "atoms_tried": 12, "largest_move_of_the_rest_Å": 0.53}]}, "the_modified_layer": {"about": "All in r²SCAN+rVV10, as means over each group. For the surface's own atoms, two numbers are the values before and after the modification. Bonds are judged by distance. A back bond joins two of the starting surface's atoms, other than H and terminal groups, and counts as broken once it's 25% longer or another atom has gone into it. ICOHP (more negative for a stronger covalent bond, and not a bond energy) and the bond order ICOBI come from our DFT code's own, still provisional projection, and compare only between bonds of the same elements. Bader's charges are left out where their basins are in doubt. Löwdin's depend on the projection, and show only trends.", "added_atoms": [{"atoms": "4 F, bonded to 1 Hf", "height_over_those_Å": 1.93, "Bader_charge_e": -0.78, "Löwdin_charge_e": -0.53, "F–Hf": {"length_Å": 2.033, "range_Å": [2.0, 2.06], "ICOHP_eV": -5.22, "ICOBI": 0.57}}, {"atoms": "4 H, bonded to 1 O", "height_over_those_Å": 0.36, "Bader_charge_e": 0.65, "Löwdin_charge_e": 0.42, "H–O": {"length_Å": 0.986, "ICOHP_eV": -8.98, "ICOBI": 0.71}}], "lowest_and_highest_added_atom_over_the_starting_top_Å": [-0.84, -0.12], "mean_distance_to_the_nearest_like_added_atom_Å": {"H": 3.71, "F": 3.91}, "the_surface's_atoms": [{"atoms": "4 Hf, bonded to 1 F of the added atoms", "rise_Å": 0.17, "Bader_charge_e": [2.71, 2.76], "change_of_Löwdin_charge_e": 0.01, "back_bonds_an_atom": {"before": 6.0, "kept": 6.0}, "kept_back_bonds": {"to": "O", "length_Å": [2.117, 2.158], "ICOHP_eV": [-4.82, -4.32], "ICOBI": [0.602, 0.514]}}, {"atoms": "4 O, bonded to 1 H of the added atoms", "rise_Å": 0.09, "Bader_charge_e": [-1.28, -1.28], "change_of_Löwdin_charge_e": 0.09, "back_bonds_an_atom": {"before": 0.8, "kept": 0.8}, "kept_back_bonds": {"to": "Hf", "length_Å": [2.169, 2.282], "ICOHP_eV": [-4.49, -3.09], "ICOBI": [0.572, 0.351]}}], "broken_back_bonds_in_the_cell": 0}, "levels_eV": {"about": "The edges are the highest filled and lowest empty levels on the mesh, from the vacuum over the top face. The whole slab's are often states of its untreated back, so the upper half's take only levels with a third or more of their weight above about the starting slab's middle, and can jump by 1 eV or more as a level crosses that share. They are a thin slab's, which may be surface states, and aren't the bulk's ionisation energy or electron affinity.", "edges": {"r²SCAN+rVV10": {"before": {"whole_slab": [-7.01, -2.14], "upper_half": [-7.01, -2.14]}, "after": {"whole_slab": [-7.03, -2.17], "upper_half": [-7.19, -2.14]}}, "HSE06": {"before": {"whole_slab": [-7.74, -1.76], "upper_half": [-7.74, -1.76]}, "after": {"whole_slab": [-7.79, -1.8], "upper_half": [-7.79, -1.73]}}}, "rise_of_the_vacuum_level_over_the_held_atoms'_potential": {"r²SCAN+rVV10": 0.03, "RPBE": 0.03, "rev-vdW-DF2": 0.01, "HSE06": 0.06}}, "other_structures": {"others_that_r²SCAN+rVV10_relaxed_to_within_0.01_to_0.2_eV_a_cell": 4, "some_with_other_sites_or_bonds (which needn't be the next lowest)": [{"r²SCAN+rVV10_energy_above_this_one_eV_a_cell": 0.17, "added_atoms": "4 F bonded to 1 Hf; 4 H bonded to 1 O. Broken bonds of the surface's own: 1."}]}, "structure": {"about": "Relaxed in r²SCAN+rVV10, in Cartesian Å, and without its 81 deepest atoms.", "cell": [[11.87, 0.0, 0.0], [-4.945, 11.033, 0.0], [0.0, 0.0, 31.0]], "added": ["F -1.23 10.70 13.16", "H -4.48 10.14 13.13", "F 9.96 3.40 13.11", "H 6.59 2.86 13.08", "F 5.74 10.70 12.93", "F 5.09 3.44 12.91", "H 1.31 4.00 12.75", "H 9.68 1.49 12.45"], "others": ["H 8.22 2.95 13.24", "H -2.84 10.08 13.24", "H 2.71 4.62 13.18", "H 1.15 9.73 13.00", "H 0.23 2.07 12.88", "O 7.47 2.46 12.84", "O -3.65 9.70 12.84", "O 1.84 4.84 12.81", "H 6.20 5.41 12.60", "O 0.47 2.64 12.14", "O 6.55 6.16 12.10", "O 1.17 10.03 12.09", "O 3.90 8.92 11.56", "O 3.20 1.71 11.51", "O -2.38 5.47 11.49", "O 9.58 1.53 11.48", "O 3.97 5.36 11.39", "O -1.61 8.87 11.30", "Hf -0.65 10.89 11.26", "Hf -1.29 3.63 11.19", "Hf 4.99 7.16 11.02", "O 0.93 7.45 11.01", "O 6.37 8.71 10.99", "O 5.63 1.43 10.98", "Hf 5.19 10.46 10.97", "Hf 4.46 3.26 10.95", "O 0.03 5.12 10.95", "Hf -1.12 6.94 10.79", "O 0.23 0.11 10.69", "Hf 2.00 5.66 10.68", "Hf 7.51 1.98 10.67", "Hf -3.57 9.33 10.66", "O 6.46 3.83 10.61", "Hf 2.12 9.06 10.48", "Hf 1.46 1.70 10.43", "Hf 7.73 5.40 10.42", "O 8.06 0.01 10.14", "O 2.42 3.70 10.10", "O -3.22 7.36 10.02", "O 8.86 3.54 9.96", "O -2.34 10.91 9.91", "O 3.20 7.24 9.85", "O 0.40 9.96 9.64", "O -0.28 2.66 9.63", "O 6.03 6.39 9.52"]}, "beyond_DFT": {"method": "The RPA is exact exchange and the random-phase approximation's correlation on PBEsol's orbitals, in our DFT code, as single points without spin on the r²SCAN+rVV10 structures, and rSE adds renormalised single excitations. The slabs have one shifted k-point, or 2×2 where that needed a large correction, and 10 Å or more of vacuum, and the response a cutoff of 200 eV, with our DFT code's own corrections for the mesh and that cutoff. A 2×2 mesh moved three such energies by at most 2%, and six with large corrections by 1 to 22% (about 0.02 eV at most). 400 eV moved three on Si(100) by about 1%. These values haven't been checked against measurements.", "k_mesh": "1×1", "reaction": "HF(g) → HF(surface, split or whole)", "mean_from_the_starting_surface_eV": {"RPA": -1.65, "RPA+rSE": -1.81}, "doubts": ["rSE may overbind on a metal with an empty d shell: against 13 measured adsorptions on TiO₂ it did so by a mean 29% (0.23 eV), where the plain RPA erred by 8%."]}, "run_times": ["r²SCAN+rVV10 relaxation of the starting surface in our DFT code, with other functionals' single points (126 atoms): 916 s on 16 vCPUs (AMD EPYC).", "r²SCAN+rVV10 relaxations of a gas in our DFT code, with other functionals' single points, 3 runs (2 to 5 atoms): 202 to 1,851 s each on 8 vCPUs (AMD EPYC).", "relaxations with the treatment undone, on the learned potential PET-MAD-S (1.6): 49 s on 16 vCPUs (Intel Xeon).", "HSE06 single points in our DFT code, from r²SCAN+rVV10's states (126 atoms): 82 s on one H100.", "basin hopping on the learned potentials PET-MAD-XS and PET-MAD-S (1.6), 2 runs (134 atoms): 2,372 to 3,341 s each on 16 vCPUs (AMD EPYC).", "r²SCAN+rVV10 relaxations of a coverage's candidates in our DFT code, with other functionals' single points (134 atoms): 4,824 s on 16 vCPUs (AMD EPYC).", "relaxations with a learned potential, and not DFT, 2 runs (134 atoms): 1 to 2 s each on one shared H100.", "r²SCAN+rVV10 relaxations of the surfaces that products leave behind, in our DFT code, with other functionals' single points (131 atoms): 1,850 s on 16 vCPUs (AMD EPYC).", "HSE06 single points in our DFT code, from r²SCAN+rVV10's states (134 atoms): 152 s on one H200.", "the RPA on PBEsol's orbitals, in our DFT code, 3 runs (2 to 134 atoms): 10 to 66 s each on one H200."]}